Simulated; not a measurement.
{"formula": "YAl3N4", "space_group": "Cm", "property": "a dopant's or impurity's charge states, levels and formation energy", "of": {"defect": "interstitial F"}, "series": ["Guests between the atoms in YAl3N4 (Cm)", "F between the atoms in different crystals"], "results": {"r²SCAN": {"method": {"name": "r²SCAN supercell at one k-point, searched from several starting structures in PBEsol, corrected for its size, and set against HSE06's band edges, with the energies of the states that are stable or nearly so from a larger supercell of 144 atoms", "program": "VASP 6.6.1 for the supercells and the alignment of the band edges, and our DFT code for the host's permittivities, gap in HSE06 and competing phases, with our own scripts for the search, the relaxations and the size correction", "known_error": "As it's run here, against 10 measured levels of interstitials (all in Si or Ge), this method was 0.08 eV off on average, or 7% of the gap (18% at worst), where guessing mid-gap is 27% off. Any that it didn't find in the gap (2) count as at its edge. That passed our mark. The tests of the method as it's run here weren't blind: the calculation, and our rules for which values count, were refined after results on those cases had been seen, though nothing was fitted to them. Formation energies were checked only for 8 interstitial 3d metals in Si, and were 0.43 eV (16%) from measured ones on average, and mostly too low.", "formation_energies": "They are VASP's, all raised by 0.03 eV, which is our DFT code's difference from it on single points at a charge of −1, each with its own elements. That is because VASP's PAW files here are lighter."}, "values": {"host_band_gap_in_HSE06_eV": 3.71, "stable_charges": [2, 1, -1], "further_charges_may_be_stable": true, "transition_levels": [{"charges": "+2/+1", "above_valence_band_eV": 1.02, "below_conduction_band_eV": 2.69}, {"charges": "+1/-1", "above_valence_band_eV": 1.77, "below_conduction_band_eV": 1.94}], "formation_energy_with_fermi_level_at_valence_band_top_eV": {"+2": -0.15, "+1": 0.86, "0": 3.02, "-1": 4.4}, "formation_energy_with_fermi_level_in_mid_gap_eV": 2.54, "growth_for_these_energies": {"favours_the_defect": "most", "chemical_potentials_from_elements_at_0_K_eV": {"F": -5.03}, "in_equilibrium_with": ["the phases into which the crystal would decompose, in its place", "N₂ gas at 1000 K and 1 bar", "solid YN from the Materials Project", "solid YF₃ from the Materials Project"]}, "unpaired_electrons": {"+2": 1, "+1": 0, "-1": 0}}, "bader_charges": {"method": "Bader's partition of r²SCAN's density in our DFT code, on VASP's structures and spins, in units of e. They are usually much smaller than formal charges.", "by_the_cell's_charge": {"+3": {"guest": -0.92, "nearest_neighbours": [{"element": "Y", "count": 2, "mean_charge": 2.0, "in_the_perfect_crystal": 1.93}, {"element": "Al", "count": 2, "mean_charge": 2.51, "in_the_perfect_crystal": 2.48}]}, "+2": {"guest": -0.92, "nearest_neighbours": [{"element": "Y", "count": 2, "mean_charge": 1.99, "in_the_perfect_crystal": 1.93}, {"element": "Al", "count": 2, "mean_charge": 2.5, "in_the_perfect_crystal": 2.48}]}, "+1": {"guest": -0.92, "nearest_neighbours": [{"element": "Y", "count": 2, "mean_charge": 1.99, "in_the_perfect_crystal": 1.93}, {"element": "Al", "count": 2, "mean_charge": 2.5, "in_the_perfect_crystal": 2.48}]}, "−1": {"guest": -0.93, "nearest_neighbours": [{"element": "Y", "count": 2, "mean_charge": 1.98, "in_the_perfect_crystal": 1.93}, {"element": "Al", "count": 1, "mean_charge": 2.52, "in_the_perfect_crystal": 2.49}]}}}, "second_code": {"method": "Our DFT code repeated the stable states in r²SCAN as single points on VASP's structures and spins, with its own PAW files and its own energies of the elements. It then searched each for a lower electronic state, with the spin free and the atoms held. The structures, the band edges, any change in a larger supercell and any hydrogen-like estimate are taken from the first calculation, so those aren't checked.", "levels_above_valence_band": {"(+2/+1)": {"VASP_eV": 1.02, "difference_as_percent_of_the_gap": 0.7}, "(+1/−1)": {"VASP_eV": 1.77, "dft_eV": 1.76, "difference_as_percent_of_the_gap": -0.1}}, "formation_energy_from_the_elements_in_mid_gap": {"VASP_eV": -2.51, "dft_eV": -2.48, "difference_as_percent": 1.1}, "search_by_charge": {"+3": "It found no state more than 0.05 eV lower.", "+2": "It found no state more than 0.05 eV lower.", "+1": "It found no state more than 0.05 eV lower.", "−1": "It found no state more than 0.05 eV lower."}}, "g0w0": {"method": "Our DFT code ran G₀W₀ from r²SCAN, without spin–orbit coupling, on the host's own cell, with a k-mesh of 4×3×4, and on the defect's closed shells, with the supercell's 72 sites and one k-point. A closed shell's quasiparticle gives the level with the atoms held, and our own code corrects that for the cell's size, taking its charge as a point. VASP's energy of the relaxation that follows is added where an electron leaves, and subtracted where one arrives. A level that takes several electrons at once is the mean of its steps. These levels weren't converged in the cell's size or checked against measurements, and a d or f level can depend strongly on the functional from which G₀W₀ starts.", "host's_gap_eV": 4.09, "levels": {"(+2/+1)": {"r²SCAN's_level_as_percent_of_HSE06's_gap": 27, "G₀W₀'s_level_above_its_valence_band_eV": 0.78, "as_percent_of_its_gap": 19, "steps": [{"from_charge": 1, "to_charge": 2, "G₀W₀'s_level_with_the_atoms_held_eV": 0.0, "r²SCAN's_relaxation_energy_eV": 0.66, "change_in_a_larger_supercell_eV": 0.11}]}, "(+1/−1)": {"r²SCAN's_level_as_percent_of_HSE06's_gap": 48, "G₀W₀'s_level_above_its_valence_band_eV": 1.73, "as_percent_of_its_gap": 42, "steps": [{"from_charge": 1, "to_charge": 0, "G₀W₀'s_level_with_the_atoms_held_eV": 4.28, "r²SCAN's_relaxation_energy_eV": 1.91, "change_in_a_larger_supercell_eV": -0.08}, {"from_charge": -1, "to_charge": 0, "G₀W₀'s_level_with_the_atoms_held_eV": 0.55, "change_in_a_larger_supercell_eV": 0.13}]}}}}, "HSE06": {"method": {"name": "HSE06 supercell at one k-point, with the atoms relaxed from where r²SCAN left them after a search in PBEsol, and corrected for its size, with r²SCAN's changes of energy in a larger supercell of 144 atoms", "program": "Our DFT code, after the semilocal runs in VASP 6.6.1, with our own scripts for the search, the relaxations and the size correction", "known_error": "As it's run here, against 9 measured levels of interstitials (all in Si or Ge), this method was 0.13 eV off on average, or 12% of the gap (28% at worst), where guessing mid-gap is 26% off. Any that it didn't find in the gap (2) count as at its edge. That missed our pass mark, since it lacked over a fifth of the levels. It gave no value for 1 more. The tests of the method as it's run here weren't blind: the calculation, and our rules for which values count, were refined after results on those cases had been seen, though nothing was fitted to them."}, "values": {"host_band_gap_eV": 3.73, "stable_charges": [2, 1, -1], "further_charges_may_be_stable": true, "transition_levels": [{"charges": "+2/+1", "above_valence_band_eV": 0.97, "below_conduction_band_eV": 2.76}, {"charges": "+1/-1", "above_valence_band_eV": 1.75, "below_conduction_band_eV": 1.98}]}}, "DD-RSH-CAM": {"method": {"name": "DD-RSH-CAM supercell at one k-point, with the atoms relaxed from where r²SCAN left them after a search in PBEsol, and corrected for its size, with r²SCAN's changes of energy in a larger supercell of 144 atoms", "program": "Our DFT code, after the semilocal runs in VASP 6.6.1, with our own scripts for the search, the relaxations and the size correction", "known_error": "As it's run here, against 9 measured levels of interstitials (all in Si or Ge), this method was 0.23 eV off on average, or 20% of the gap (54% at worst), and mostly too high, where guessing mid-gap is 26% off. Any that it didn't find in the gap (2) count as at its edge. That missed our pass mark, since it lacked over a fifth of the levels. It gave no value for 1 more. The tests of the method as it's run here weren't blind: the calculation, and our rules for which values count, were refined after results on those cases had been seen, though nothing was fitted to them."}, "values": {"host_band_gap_eV": 4.26, "stable_charges": [2, 1, -1], "further_charges_may_be_stable": true, "transition_levels": [{"charges": "+2/+1", "above_valence_band_eV": 1.53, "below_conduction_band_eV": 2.73}, {"charges": "+1/-1", "above_valence_band_eV": 2.18, "below_conduction_band_eV": 2.08}]}}}, "formation_energy_from_the_elements_in_mid_gap": {"about": "The guest comes from its element at 0 K, and any atom that it replaces returns to its own, so no compound limits their chemical potentials. The Fermi level is in the middle of HSE06's gap, and each method has its own lowest charge there. The elements have r²SCAN's structures and magnetic orders in each method, but for weak moments and moves worth under 0.05 eV, and any change that r²SCAN found in a larger supercell is added in each. Unless it's noted otherwise, the r²SCAN and rev-vdW-DF2 values are VASP's, shifted by our DFT code's difference from it on single points in r²SCAN. The HSE06 value comes from the same code and supercells as its levels, with no dispersion forces. The rev-vdW-DF2 value comes from single points in VASP on r²SCAN's structures and spins, at each charge within 0.5 eV of the lowest in r²SCAN. HSE06's and rev-vdW-DF2's formation energies haven't been checked against measurements.", "r²SCAN": {"program": "VASP, shifted towards our DFT code", "charge": -1, "energy_eV": -2.48}, "HSE06": {"program": "our DFT code", "charge": -1, "energy_eV": -2.37, "by_charge_with_fermi_level_at_valence_band_top_eV": {"+2": -4.97, "+1": -4.0, "−1": -0.5}}, "rev-vdW-DF2": {"program": "VASP, shifted towards our DFT code", "charge": -1, "energy_eV": -2.28}, "agreement": {"on_the_sign": "they agree", "spread_eV": 0.2, "spread_as_percent_of_the_mean_size": 8}}, "explaining_quantities": {"about": "These are for the first supercell, and the charges that came out stable, except those whose energy is only an estimate. Each functional relaxes from the last one's structure, and stops once it's predicted to gain under 8 meV more (16 in r²SCAN, after its first step), so distances may be a few hundredths of an Å off its own minimum, or still the last one's. One k-point can split bonds that should be equal, by as much as 6% for a soft centre in a narrow gap, and so a splitting of that size doesn't show a real distortion. A guest's move off its site may be false too. Orbitals are Kohn–Sham ones at the supercell's one k-point, which misses the band edges, and count from that functional's own valence-band top with no correction for the cell's charge, so they aren't transition levels. The nearest atoms needn't all be bonded.", "host_band_edges_on_r²SCAN's_structure_with_the_mean_potentials_aligned": {"r²SCAN": {"valence_band_top_eV": 0.0, "conduction_band_bottom_eV": 2.99}, "HSE06": {"valence_band_top_eV": -0.67, "conduction_band_bottom_eV": 3.04}}, "host_static_permittivity_in_r²SCAN_principal_values": [9.7, 9.8, 11.6], "r²SCAN": {"moments_and_shares": "within VASP's atomic spheres", "by_charge": {"+3": {"is_settled": false, "nearest_atoms_Å": {"Al": [1.92, 1.99], "Y": [2.23, 2.23]}, "largest_move_of_a_host_atom_Å": 2.08, "the_cell's_moment_μB": 2, "moment_on_the_guest_μB": 0.0, "highest_filled_orbital": {"eV": -0.1, "percent_on_the_guest": 0}, "lowest_empty_orbital": {"eV": 1.15, "percent_on_the_guest": 0}}, "+2": {"nearest_atoms_Å": {"Al": [1.94, 1.99], "Y": [2.24, 2.24]}, "largest_move_of_a_host_atom_Å": 1.97, "the_cell's_moment_μB": 1, "moment_on_the_guest_μB": 0.0, "highest_filled_orbital": {"eV": 0.04, "percent_on_the_guest": 0}, "lowest_empty_orbital": {"eV": 1.34, "percent_on_the_guest": 0}}, "+1": {"nearest_atoms_Å": {"Al": [1.95, 2.0], "Y": [2.26, 2.26]}, "largest_move_of_a_host_atom_Å": 1.97, "the_cell's_moment_μB": 0, "highest_filled_orbital": {"eV": 0.39, "percent_on_the_guest": 0}, "lowest_empty_orbital": {"eV": 3.44, "percent_on_the_guest": 2}}, "-1": {"nearest_atoms_Å": {"Al": [1.97], "Y": [2.31, 2.32], "N": [2.46]}, "largest_move_of_a_host_atom_Å": 0.84, "the_cell's_moment_μB": 0, "highest_filled_orbital": {"eV": 0.23, "percent_on_the_guest": 3}, "lowest_empty_orbital": {"eV": 3.77, "percent_on_the_guest": 0}}}}, "HSE06": {"moments_and_shares": "Hirshfeld's and Voronoi's, in our DFT code", "by_charge": {"+3": {"is_settled": false, "nearest_atoms_Å": {"Al": [1.91, 2.01], "Y": [2.22, 2.22]}, "largest_move_of_a_host_atom_Å": 2.1, "the_cell's_moment_μB": 2, "moment_on_the_guest_μB": 0.0, "highest_filled_orbital": {"eV": -0.03, "percent_on_the_guest": 0}, "lowest_empty_orbital": {"eV": 2.32, "percent_on_the_guest": 1}}, "+2": {"nearest_atoms_Å": {"Al": [1.95, 1.99], "Y": [2.23, 2.23]}, "largest_move_of_a_host_atom_Å": 1.97, "the_cell's_moment_μB": 1, "moment_on_the_guest_μB": 0.0, "highest_filled_orbital": {"eV": 0.08, "percent_on_the_guest": 0}, "lowest_empty_orbital": {"eV": 2.34, "percent_on_the_guest": 1}}, "+1": {"nearest_atoms_Å": {"Al": [1.95, 1.99], "Y": [2.26, 2.26]}, "largest_move_of_a_host_atom_Å": 1.97, "the_cell's_moment_μB": 0, "highest_filled_orbital": {"eV": 0.38, "percent_on_the_guest": 0}, "lowest_empty_orbital": {"eV": 4.28, "percent_on_the_guest": 4}}, "-1": {"nearest_atoms_Å": {"Al": [1.96], "Y": [2.31, 2.31], "N": [2.46]}, "largest_move_of_a_host_atom_Å": 0.84, "the_cell's_moment_μB": 0, "highest_filled_orbital": {"eV": 0.24, "percent_on_the_guest": 2}, "lowest_empty_orbital": {"eV": 4.54, "percent_on_the_guest": 0}}}}, "DD-RSH-CAM": {"moments_and_shares": "Hirshfeld's and Voronoi's, in our DFT code", "by_charge": {"+3": {"is_settled": false, "nearest_atoms_Å": {"Al": [1.88, 2.0], "Y": [2.22, 2.22]}, "largest_move_of_a_host_atom_Å": 2.12, "the_cell's_moment_μB": 2, "moment_on_the_guest_μB": 0.0, "highest_filled_orbital": {"eV": -0.07, "percent_on_the_guest": 0}, "lowest_empty_orbital": {"eV": 3.32, "percent_on_the_guest": 1}}, "+2": {"nearest_atoms_Å": {"Al": [1.94, 1.97], "Y": [2.23, 2.23]}, "largest_move_of_a_host_atom_Å": 1.98, "the_cell's_moment_μB": 1, "moment_on_the_guest_μB": 0.0, "highest_filled_orbital": {"eV": 0.17, "percent_on_the_guest": 0}, "lowest_empty_orbital": {"eV": 3.36, "percent_on_the_guest": 1}}, "+1": {"nearest_atoms_Å": {"Al": [1.94, 1.98], "Y": [2.25, 2.25]}, "largest_move_of_a_host_atom_Å": 1.96, "the_cell's_moment_μB": 0, "highest_filled_orbital": {"eV": 0.41, "percent_on_the_guest": 0}, "lowest_empty_orbital": {"eV": 4.95, "percent_on_the_guest": 3}}, "-1": {"nearest_atoms_Å": {"Al": [1.94], "Y": [2.29, 2.29], "N": [2.44]}, "largest_move_of_a_host_atom_Å": 0.83, "the_cell's_moment_μB": 0, "highest_filled_orbital": {"eV": 0.24, "percent_on_the_guest": 2}, "lowest_empty_orbital": {"eV": 5.16, "percent_on_the_guest": 0}}}}}, "structure": {"host": {"relaxed_in": "r²SCAN", "relaxed_by": "our DFT code", "cell": {"a": 11.845, "b": 3.271, "c": 5.736, "beta": 118.34}, "sites": [["Y", "2a", 0, 0, 0], ["Al", "2a", 0.2359, 0, 0.8852], ["Al", "2a", 0.4979, 0, 0.4855], ["Al", "2a", 0.7508, 0, 0.414], ["N", "2a", 0.053, 0, 0.6809], ["N", "2a", 0.3036, 0, 0.2896], ["N", "2a", 0.5731, 0, 0.2669], ["N", "2a", 0.7878, 0, 0.784]], "starting_structure": "an ordered model of a disordered alloy, made by putting other elements into a structure from the Materials Project or the Crystallography Open Database and relaxing it with the learned potential PET-OMat"}, "defect_in_r²SCAN": {"supercell_vectors_Å": [[0.0, -9.812, 0.0], [9.133, 0.0, 5.029], [-8.634, -4.906, 5.067]], "the_16_nearest_atoms_from_the_guest_by_charge_Å": {"+3, not settled": [["Al", -1.23, 0.0, 1.48], ["Al", 1.82, 0.0, 0.79], ["Y", -0.77, 1.56, -1.4], ["Y", -0.77, -1.56, -1.4], ["N", 0.59, 0.0, 2.43], ["N", -2.55, 0.0, -0.13], ["N", 2.25, -1.68, 0.01], ["N", 2.25, 1.68, 0.0], ["N", -1.7, -1.68, 2.03], ["N", -1.7, 1.68, 2.03], ["N", -0.47, 3.19, -0.15], ["N", -0.47, -3.2, -0.15], ["N", 0.78, 1.63, -2.96], ["N", 0.78, -1.63, -2.96], ["Al", 2.45, -1.63, -2.0], ["Al", 2.45, 1.63, -2.0]], "+2": [["Al", 1.76, 0.0, 0.81], ["Al", -1.39, 0.0, 1.43], ["Y", -0.84, 1.55, -1.39], ["Y", -0.84, -1.55, -1.39], ["N", -2.49, 0.0, -0.18], ["N", 0.54, 0.0, 2.45], ["N", 2.22, 1.68, 0.03], ["N", 2.22, -1.68, 0.03], ["N", -1.76, 1.68, 2.07], ["N", -1.76, -1.68, 2.07], ["N", -0.52, 3.18, -0.12], ["N", -0.52, -3.18, -0.12], ["N", 0.74, 1.62, -2.94], ["N", 0.74, -1.63, -2.94], ["Al", 2.41, 1.63, -1.98], ["Al", 2.41, -1.64, -1.98]], "+1": [["Al", 1.77, 0.0, 0.81], ["Al", -1.56, 0.0, 1.25], ["Y", -0.87, 1.54, -1.41], ["Y", -0.87, -1.54, -1.41], ["N", -2.47, 0.01, -0.36], ["N", 0.68, 0.0, 2.47], ["N", 2.24, -1.67, 0.0], ["N", 2.24, 1.68, -0.01], ["N", -1.74, -1.65, 2.03], ["N", -1.74, 1.66, 2.03], ["N", -0.51, -3.19, -0.16], ["N", -0.51, 3.19, -0.16], ["N", 0.73, -1.62, -2.98], ["N", 0.73, 1.63, -2.98], ["Al", -0.17, -1.68, 3.08], ["Al", -0.17, 1.68, 3.08]], "-1": [["Al", 1.95, 0.0, -0.28], ["Y", -0.08, 1.62, 1.65], ["Y", -0.08, -1.63, 1.65], ["N", 1.65, -1.79, 0.31], ["N", 1.66, 1.78, 0.32], ["N", -1.02, -0.01, -2.24], ["Al", -1.54, 1.56, -1.24], ["Al", -1.54, -1.58, -1.25], ["N", -2.08, 1.64, 0.65], ["N", -2.08, -1.66, 0.64], ["N", 0.08, 0.0, 3.05], ["Al", -2.92, -0.01, 1.2], ["N", 2.86, 0.0, -1.85], ["Al", 1.36, 3.27, -0.78], ["Al", 1.35, -3.28, -0.78], ["N", -0.47, 3.24, -1.79]]}}}, "notes": {"on all the methods": ["Charges from +3 to −1 were calculated, in a supercell of 72 atoms whose images lie 9.8 Å apart. There, at one mean-value k-point, away from Γ, VASP relaxed 129 defect structures with PBEsol, and then, with r²SCAN, the best at each charge that the defect held. A relaxation stops, often at its first step in the second functional, once it is predicted to gain under 4 meV more in the first or 8 meV in the second (16 after its first step), and that gain is counted. One that runs out of steps may have up to 50 meV left. The size correction (after Kumagai and Oba) uses a static permittivity of 9.7 to 11.6 by axis. Of the structures in PBEsol, 60 began from random places, at charges of +3, +2, +1, 0 and −1, and 15 of these came to no usable end. Where PBEsol left other forms near the best there, the lowest few were relaxed in r²SCAN too. Last, three in PBEsol began from the best structure of a nearby charge. That stage, with its finds carried to nearby charges, lowered the first supercell's own state by 1.56 eV at +3, 1.55 eV at +2 and 1.72 eV at +1. Since the first supercell's size can decide between close structures, one more of them, at a charge of −1, was relaxed in r²SCAN in a larger one too. No clearly lower state came of that.", "Only its likeliest places and some random ones were calculated, so a lower one may have been missed.", "A guest that takes a host atom's site, and leaves that atom between the others, can count as this defect too, but the search often misses such forms. The values aren't compared with those of the two as separate defects, which may cost less.", "At a charge of +3, +2 and +1 it has in effect taken one N's site in the first supercell, so the atom without a site is the host's.", "Only the nearest neighbours are listed, so longer bonds may be left out.", "Every value leaves out spin–orbit coupling, which in r²SCAN hardly changes the host's gap.", "The host was relaxed with its symmetry kept. On a coarser k-mesh that both codes took, VASP's gap with the supercell's PAW files differs from our DFT code's in HSE06 by −0.021 eV (−0.6%), and in DD-RSH-CAM by −0.032 eV (−0.8%).", "DD-RSH-CAM's share of exact exchange comes from the electronic permittivity in r²SCAN, and wasn't made self-consistent. Fitted to the screening in the random-phase approximation on r²SCAN's bands, its inverse range is 1.39 Å⁻¹.", "The search can still miss a lower structure. In 91 settled defects of a random sample, twelve further random starting structures at each charge that they held lowered the least energy at some Fermi level by over 0.1 eV in 11, in r²SCAN's first supercell. The median of those falls was 0.4 eV (17% of the gap), and the largest 1.9 eV. Counting unstable charges too, 27 of 424 states fell by over 0.1 eV. This record's values include no such further random structures.", "To scale any error here, 0.1 eV is 2.7% of this crystal's gap in HSE06. The tests and other runs of ours that the methods' notes cite mostly used earlier builds of the programs."], "on r²SCAN": ["Aligned by the mean electrostatic potential, HSE06's valence-band top lies 0.67 eV below r²SCAN's, and its conduction-band bottom 0.05 eV above r²SCAN's, whose gap is 2.99 eV with the supercell's settings. Unless it is said below, a deep level stays put while those edges move, so its depth changes by that edge's shift.", "With r²SCAN, VASP also relaxed the states that are stable or nearly so in a larger supercell, of 144 atoms whose images lie 12.4 Å apart, and corrected them likewise. That changed their energies by −0.17 eV at +3, −0.05 eV at +2, +0.06 eV at +1, −0.02 eV at 0, 0.00 eV at 0 with the hole trapped and +0.12 eV at −1. The results include those changes, while the structures and the relaxation that follows a capture are the first cell's. Any other charge takes the change of the nearest one that was repeated without a trapped carrier. Counting from the valence-band top, the first cell alone gave (+3/+2) at 0.34 eV; (+2/+1) at 0.91 eV; (+1/−1) at 1.74 eV. Not all of that is settled. A still larger cell might move (+3/+2), (+2/+1) and the formation energy by up to as much again, either way.", "The level (+1/−1) takes more than one electron at once (negative U), and there the charge 0 lies 0.38 eV higher.", "At a charge of −1, it has 1 Al at 1.97 Å and 2 Y at 2.32 Å, and one Al atom has moved 0.8 Å off its site. At a charge of +1, it has 2 Al at 1.95 to 2.00 Å and 2 Y at 2.26 Å, and one N atom has moved 2.0 Å away from it, and two N have formed a bond of 1.56 Å. At a charge of +2, with one unpaired electron and 58% of the atoms' spin on one N, it has 2 Al at 1.94 to 1.99 Å and 2 Y at 2.24 Å, and one N atom has moved 2.0 Å away from it, and two N have formed a bond of 1.41 Å. At a charge of +3, with two unpaired electrons and 78% of the atoms' spin on two N, it has 2 Al at 1.92 to 1.99 Å and 2 Y at 2.23 Å, and one N atom has moved 2.1 Å away from it, and two N have formed a bond of 1.29 Å.", "These energies put the crystal 276 meV per atom above its competing phases of other formulas, so it is taken as level with them, which narrows the chemical potentials' range or fixes them. From its element at 0 K, whatever else that would form, it costs 5.03 eV less.", "Of that relaxation, 0.21 eV is the correction for the cell's size, mostly for the ions' polarisation beyond it. The motion and its forces are only those within the cell. By the forces that set off that motion, the phonons' mean energy is 68 meV, and so the Huang–Rhys factor is 13. That makes the band 0.58 eV wide at half its height in the cold, and 0.62 eV at 300 K. The two states' parabolas cross 0.59 eV up, which is the classical barrier to capture without light. Any error in HSE06's gap passes into these energies. That isn't among the levels above, since the state at a charge of 0 misses being stable by 0.38 eV where it comes nearest. In that state, with one unpaired electron and 68% of the atoms' spin on one N, it has 1 Al at 1.94 Å, 1 N at 2.30 Å and 2 Y at 2.41 Å, and one Al atom has moved 0.8 Å off its site. Stiff modes rule the phonons' mean energy, so the Huang–Rhys factor is a lower bound. In our tests of an earlier version of this method in GaN, emission peaks were 0.15 to 0.9 eV too low, or 4 to 26% of its gap.", "The spin isn't settled, since in the first supercell, with no unpaired electrons the charge of +3 lies only about 0.10 eV higher than with two.", "At a charge of +3 the last hole lies on the host, is repelled by the defect, and is bound by less than the valence-band top moves from r²SCAN to HSE06, so that charge isn't counted. Whether a charge more positive than +2 is stable isn't known, since that turns on an energy that this method can't give.", "These numbers aren't settled, and are only for information. With the Fermi level at the valence-band top, the formation energy came out at −0.62 eV at a charge of +3. Counted from the valence-band top, the runs put the level (+3/+2) at 0.46 eV.", "F₂ and N₂ are taken as no richer than at 1000 K and 1 bar, and all else is at 0 K. With the Fermi level less than 0.08 eV above the valence-band top its energy is below zero, so it would form until it had pushed the Fermi level back. No growth is in equilibrium with so unstable a crystal. ", "HSE06 often makes so wide a gap too narrow, by a few tenths of an eV or, in the widest, by over 2 eV, so levels may lie further from one edge or both than is given, and one just inside the true gap may be missed. The edges' error also passes into the formation energies of charged states, and of those with a shallow or localised carrier.", "The chemical potentials rest on energies at 0 K in r²SCAN, by our DFT code, of the elements, the host and any competing phases, each relaxed within its symmetry and searched for lower magnetic states in small cells. Those phases were picked from lists of known and predicted crystals by earlier calculations and learned potentials' estimates, so one may have been missed. Unmeasured cells that seem to be only the host with a little of the guest weren't counted."], "on HSE06": ["Our DFT code then relaxed the perfect cell and seven of the defect's structures in HSE06, on the same lattice. The perfect cell's atoms moved by up to 0.01 Å, which gained 0.02 eV, and the defect's structures were given the same moves beforehand. The valence-band top and the gap of 3.73 eV are HSE06's by our DFT code for the crystal's own cell, whose atoms were relaxed likewise, but on a k-mesh and with its symmetry kept. That widened the gap by 0.02 eV.", "A charge of +3 isn't counted, since in r²SCAN the last carrier at +3 lies on the host, and is repelled by the defect.", "At each structure's end our DFT code searched for a lower electronic state, with the net spin free. The atoms were held in that search, so it can miss a state that is lower only once they have moved. For the states that count it found none more than 0.03 eV lower.", "With r²SCAN, VASP also relaxed the states that are stable or nearly so in a larger supercell, of 144 atoms whose images lie 12.4 Å apart, and corrected them likewise. That changed their energies by −0.17 eV at +3, −0.05 eV at +2, +0.06 eV at +1, −0.02 eV at 0 and +0.12 eV at −1. HSE06 wasn't run in that cell, and its energies at those charges are given the same changes. A still larger cell might move a level by up to as much again, either way. Any other charge takes the change of the nearest one that was repeated without a trapped carrier. Where its own hole is spread and not trapped, that state takes the change of the one without it.", "As the Fermi level rises through the gap, the defect's charge seems to go from +3 to +2, then +1, then −1. (+3/+2) isn't settled, and came out 0.48 eV above the valence-band top and 3.25 eV below the conduction-band bottom. (+2/+1) lies 0.97 eV above the valence-band top and 2.76 eV below the conduction-band bottom. (+1/−1) lies 1.75 eV above the valence-band top and 1.98 eV below the conduction-band bottom. It takes more than one electron at once (negative U), and there the charge 0 lies 0.51 eV higher.", "Counting from the valence-band top, the study from r²SCAN's energies, in HSE06's gap of 3.71 eV on r²SCAN's structure, has (+3/+2) at 0.46 eV; (+2/+1) at 1.02 eV; (+1/−1) at 1.77 eV. Not all of that study's levels are settled.", "At a charge of −1, it has 1 Al at 1.96 Å and 2 Y at 2.31 Å, and one Al atom has moved 0.8 Å off its site. At a charge of +1, it has 2 Al at 1.95 to 1.99 Å and 2 Y at 2.26 Å, and one N atom has moved 2.0 Å away from it, and two N have formed a bond of 1.55 Å. At a charge of +2, with one unpaired electron and 73% of the atoms' spin on two N, it has 2 Al at 1.95 to 1.99 Å and 2 Y at 2.23 Å, and one N atom has moved 2.0 Å away from it, and two N have formed a bond of 1.40 Å. At a charge of +3, with two unpaired electrons and 72% of the atoms' spin on two N, it has 2 Al at 1.91 to 2.01 Å and 2 Y at 2.22 Å, and one N atom has moved 2.1 Å away from it, and two N have formed a bond of 1.28 Å.", "The defect's own relaxation in HSE06 gained 0.04 eV at +3, 0.02 eV at +2, 0.01 eV at +1, 0.01 eV at 0 and 0.02 eV at −1.", "HSE06 often makes so wide a gap too narrow, by a few tenths of an eV or, in the widest, by over 2 eV, so levels may lie further from one edge or both than is given, and one just inside the true gap may be missed.", "The search can miss holes that are trapped on separate anions, and the hybrid was given a further start for them only where its notes say so, on one choice of atoms. So a state with several holes may lie lower than any here, by some tenths of an eV or more, which would move or add levels on the valence band's side."], "on DD-RSH-CAM": ["Our DFT code then relaxed the perfect cell and seven of the defect's structures in DD-RSH-CAM, on the same lattice. The perfect cell's atoms moved by up to 0.01 Å, which gained 0.03 eV, and the defect's structures were given the same moves beforehand. The valence-band top and the gap of 4.26 eV are DD-RSH-CAM's by our DFT code for the crystal's own cell, whose atoms were relaxed likewise, but on a k-mesh and with its symmetry kept. That widened the gap by 0.04 eV. DD-RSH-CAM's share of exact exchange falls from 100% at short range to 20% at long range, which is the inverse of the crystal's electronic permittivity, and is half way between at 0.3 Å.", "A charge of +3 isn't counted, since in r²SCAN the last carrier at +3 lies on the host, and is repelled by the defect.", "At each structure's end our DFT code searched for a lower electronic state, with the net spin free. The atoms were held in that search, so it can miss a state that is lower only once they have moved. For the states that count it found none more than 0.03 eV lower.", "With r²SCAN, VASP also relaxed the states that are stable or nearly so in a larger supercell, of 144 atoms whose images lie 12.4 Å apart, and corrected them likewise. That changed their energies by −0.17 eV at +3, −0.05 eV at +2, +0.06 eV at +1, −0.02 eV at 0 and +0.12 eV at −1. DD-RSH-CAM wasn't run in that cell, and its energies at those charges are given the same changes. A still larger cell might move a level by up to as much again, either way. Any other charge takes the change of the nearest one that was repeated without a trapped carrier. Where its own hole is spread and not trapped, that state takes the change of the one without it.", "As the Fermi level rises through the gap, the defect's charge seems to go from +3 to +2, then +1, then −1. (+3/+2) isn't settled, and came out 1.06 eV above the valence-band top and 3.20 eV below the conduction-band bottom. (+2/+1) lies 1.53 eV above the valence-band top and 2.73 eV below the conduction-band bottom. (+1/−1) lies 2.18 eV above the valence-band top and 2.08 eV below the conduction-band bottom. It takes more than one electron at once (negative U), and there the charge 0 lies 0.37 eV higher.", "Counting from the valence-band top, the study from r²SCAN's energies, in HSE06's gap of 3.7 eV, has (+3/+2) at 0.46 eV; (+2/+1) at 1.02 eV; (+1/−1) at 1.77 eV. That puts (+3/+2) 3.25 eV, (+2/+1) 2.69 eV and (+1/−1) 1.94 eV below HSE06's conduction-band bottom. Not all of that study's levels are settled.", "At a charge of −1, it has 1 Al at 1.94 Å and 2 Y at 2.29 Å, and one Al atom has moved 0.8 Å off its site. At a charge of +1, it has 2 Al at 1.94 to 1.98 Å and 2 Y at 2.25 Å, and one N atom has moved 2.0 Å away from it, and two N have formed a bond of 1.55 Å. At a charge of +2, with one unpaired electron and 56% of the atoms' spin on one N, it has 2 Al at 1.94 to 1.97 Å and 2 Y at 2.23 Å, and one N atom has moved 2.0 Å away from it, and two N have formed a bond of 1.40 Å. At a charge of +3, with two unpaired electrons and 75% of the atoms' spin on two N, it has 2 Al at 1.88 to 2.00 Å and 2 Y at 2.22 Å, and one N atom has moved 2.1 Å away from it, and two N have formed a bond of 1.27 Å.", "The defect's own relaxation in DD-RSH-CAM gained 0.07 eV at +3, 0.03 eV at +2, 0.02 eV at +1, 0.03 eV at 0 and 0.04 eV at −1.", "The following capture's numbers are only for information, and aren't settled, since one of its two states isn't counted as stable. At a charge of 0 the defect can capture an electron from the conduction-band bottom, which frees 2.45 eV. Of that relaxation, 0.22 eV is the correction for the cell's size, mostly for the ions' polarisation beyond it. The motion and its forces are only those within the cell. By the forces that set off that motion, the phonons' mean energy is 68 meV, and so the Huang–Rhys factor is 15. That makes the band 0.62 eV wide at half its height in the cold, and 0.67 eV at 300 K. The two states' parabolas cross 0.48 eV up, which is the classical barrier to capture without light. Any error in DD-RSH-CAM's gap passes into these energies. This capture is at the level (0/−1), 1.81 eV above the valence-band top and 2.45 eV below the conduction-band bottom. That isn't among the levels above, since the state at a charge of 0 misses being stable by 0.37 eV where it comes nearest. In that state, with one unpaired electron and 73% of the atoms' spin on one N, it has 1 Al at 1.92 Å, 1 N at 2.32 Å and 2 Y at 2.39 Å, and one Al atom has moved 0.8 Å off its site.", "The search can miss holes that are trapped on separate anions, and the hybrid was given a further start for them only where its notes say so, on one choice of atoms. So a state with several holes may lie lower than any here, by some tenths of an eV or more, which would move or add levels on the valence band's side."]}, "run_times": ["HSE06 single point, with a search for lower states, in our DFT code (72 atoms): 673 s on 8 vCPUs (Intel Xeon).", "HSE06 relaxation, with a search for lower states, in our DFT code, 8 runs (72 to 73 atoms): 195 to 1,826 s each on 8 vCPUs (AMD EPYC, Intel Xeon).", "HSE06 band edges of the host in our DFT code, 2 runs (8 atoms): 24 to 88 s each on 16 vCPUs (AMD EPYC, Intel Xeon).", "HSE06 relaxation of the host's own cell in our DFT code (8 atoms): 34 s on 8 vCPUs (AMD EPYC).", "DD-RSH-CAM single point, with a search for lower states, in our DFT code, 2 runs (72 to 73 atoms): 398 to 502 s each on 8 vCPUs (AMD EPYC, Intel Xeon).", "DD-RSH-CAM relaxation, with a search for lower states, in our DFT code, 8 runs (72 to 73 atoms): 398 to 5,889 s each on 8 vCPUs (AMD EPYC, Intel Xeon).", "DD-RSH-CAM band edges of the host in our DFT code, 2 runs (8 atoms): 47 to 156 s each on 16 vCPUs (AMD EPYC, Intel Xeon).", "DD-RSH-CAM relaxation of the host's own cell in our DFT code (8 atoms): 42 s on 8 vCPUs (AMD EPYC).", "HSE06 single point of a reference in our DFT code (2 atoms): 5 s on 8 vCPUs (AMD EPYC).", "r²SCAN single point, with a search for lower states, in our DFT code, 5 runs (72 to 73 atoms): 48 to 288 s each on 8 vCPUs (AMD EPYC, Intel Xeon).", "r²SCAN single point of a reference in our DFT code (2 atoms): 5 s on 8 vCPUs (AMD EPYC).", "G₀W₀ of the host in our DFT code (8 atoms): 16 s on 16 vCPUs (AMD EPYC).", "G₀W₀ of a doped supercell in our DFT code, 2 runs (73 atoms): 73 to 111 s each on 16 vCPUs (AMD EPYC)."]}